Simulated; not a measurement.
{"formula": "SrCuZnGa", "space_group": "R3m", "property": "relaxed structure and formation energy", "method": {"name": "r²SCAN", "program": "dft", "known_error": "On alloys and other crystals with few anions or none in our tests, it missed measured formation enthalpies by 0.05 eV per atom and volumes by 1.5% on average. Its competing phases and elements may have used any of our builds. Put on one zero, their energies agreed within 0.13 meV per atom in nine of ten, but about one magnetic run in fifty ended in another state."}, "notes": ["A learned potential took the relaxation's first steps, and DFT finished it. No distortion of lower symmetry was looked for, except any that an order of spins or orbitals brings, so the crystal may be unstable against one.", "The hull is built from a list of measured and predicted phases of these elements, in the same method. Most of those were relaxed by a learned potential and then loosely by DFT, which in a few left the potential's cell as it was.", "In our tests the cohesive energies of 22 transition metals missed by 0.4 eV per atom on average, and a compound carries its elements' errors in proportion.", "The states at the Fermi level are averaged over about 0.1 eV.", "The formation energy is relative to fcc Sr (ferromagnetic in r²SCAN, unlike the real metal; the moments lower that metal by about 8 meV per Sr atom), fcc Cu, hcp Zn and α-Ga.", "Our list of phases has no other structure of this formula, so none was compared."], "values": {"formation_energy_eV_per_atom": -0.291, "energy_above_hull_meV_per_atom": 54, "cohesive_energy_eV_per_atom": 2.79, "band_gap_eV": 0.0, "states_at_fermi_level_per_eV_per_atom": 0.55, "unenhanced_sommerfeld_coefficient_mJ_per_K2_per_mol_of_atoms": 1.3, "density_g_per_cm3": 5.44, "volume_Å3_per_atom": 21.86, "magnetic_order": "none", "dimensions_of_bonding": 3, "is_polar": true, "nearest_neighbours_Å": {"Cu–Zn": 2.47, "Zn–Ga": 2.58, "Sr–Cu": 3.13}, "neighbours": {"Sr": "4 Cu (1 at 3.13 and 3 at 3.44 Å), 4 Ga (1 at 3.24 and 3 at 3.36 Å) and 3 Zn at 3.51 Å", "Cu": "3 Zn at 2.47 Å, 3 Ga at 2.61 Å and 4 Sr (1 at 3.13 and 3 at 3.44 Å)", "Zn": "3 Cu at 2.47 Å, 3 Ga at 2.58 Å and 3 Sr at 3.51 Å", "Ga": "3 Zn at 2.58 Å, 3 Cu at 2.61 Å and 4 Sr (1 at 3.24 and 3 at 3.36 Å)"}, "lowest_mixture_of_other_formulas": [{"formula": "SrGa2", "space_group": "P6/mmm", "share_of_atoms": 0.375, "formation_energy_eV_per_atom": -0.602, "structure_is_from": "the Materials Project"}, {"formula": "SrCu2Zn3", "space_group": "Cmcm", "share_of_atoms": 0.375, "formation_energy_eV_per_atom": -0.209, "structure_is_from": "Alexandria"}, {"formula": "SrCu2Zn", "space_group": "R-3m", "share_of_atoms": 0.25, "formation_energy_eV_per_atom": -0.161, "structure_is_from": "OQMD"}], "energy_above_that_mixture_meV_per_atom": 54}, "structure": {"cell": {"a": 4.274, "c": 16.584}, "sites": [["Sr", "3a", 0, 0, 0], ["Cu", "3a", 0, 0, 0.1888], ["Zn", "3a", 0, 0, 0.5159], ["Ga", "3a", 0, 0, 0.8043]], "relaxed_in": "r²SCAN", "before_relaxation": {"source": "a calculated one from the Alexandria database", "space_group": "R3m", "cell": {"a": 4.337, "c": 16.561}, "sites": [["Sr", "3a", 0, 0, 0], ["Cu", "3a", 0, 0, 0.1909], ["Zn", "3a", 0, 0, 0.5171], ["Ga", "3a", 0, 0, 0.8029]]}}, "notes_on_the_results": {"notes": ["No lower state came from starting with parallel spins. The first, coarse run had moments, which died in the relaxation."]}, "run_times": {"relaxation_and_ground_state": ["The learned potential PET-MAD, first guess at the structure, which DFT may not use (4 atoms): 14 s on 4 vCPUs (AMD EPYC).", "r²SCAN single point, 4 runs (4 atoms): from 7 s (108 k-points, spin-polarised) to 11 s (448 k-points, spin-polarised, light settings) on 4 vCPUs (AMD EPYC), summing to 35 s.", "r²SCAN relaxation, 2 runs (4 atoms, 500 k-points, spin-polarised, 5 steps): 19 to 22 s each on 4 vCPUs (AMD EPYC).", "r²SCAN relaxation (4 atoms, 2,560 k-points, 5 steps): 15 s on 16 vCPUs (AMD EPYC).", "r²SCAN single point with band energies (4 atoms, 675 k-points, bands at 264 k-points): 17 s on 4 vCPUs (AMD EPYC).", "Together these used 11 vCPU-minutes."]}}